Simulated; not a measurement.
{"material": "amorphous Al₇₄B₂₆ oxide", "family": "silicate glasses and oxynitrides", "design": {"base": "Al", "second": "B", "second_percent": 26, "third": null, "third_percent": 0, "fourth": null, "fourth_percent": 0, "nitrogen": 0}, "nominal_atomic_percent": {"Al": 29.6, "B": 10.4, "O": 60.0}, "method": "One cell of this glass, which learned potentials quenched from the melt and DFT then relaxed. One cell's values scatter about the glass's. Springs kept the hot anions from pairing. So fast a quench leaves more disorder than a real glass has, and the composition may really crystallise or unmix. VASP then calculated the cells in r²SCAN+rVV10 at one k-point, without spin. A cell counts as relaxed if no force is over 0.15 eV/Å. A learned potential proposes how the ions follow a strain or a field, and directions in which it slides are pinned. That can leave one cell's modulus a fifth too high. The moduli are Voigt's averages, an upper bound. Neighbours are counted within 1.32 times the cation's usual distance to its three nearest anions, and their means are over the cations. The mean bond length averages each kind of bond's median. The formation energy is from the elements' crystals and molecules, whose runs had their own cutoff and k-meshes, with no correction. The electrons' responses are plain r²SCAN's. The spectrum is of independent electrons on a finer mesh, with the empty bands raised by HSE06's shift. Tauc's line is fitted where α is 30,000 to 200,000 per cm, and no gap is given where it ends well below the cells' lowest transitions. The index is at 633 nm, from ε∞ in a finite field, with that spectrum's dispersion.", "check_against_measurements": {"summary": "Against measurements on dense films and bulk glasses of oxides and oxynitrides, this method's mean error, and its root-mean-square error in a change, were: density 1% low and 5% (45 cases); Young's modulus 18% low and 21% (29 cases); index 1% high and 3% (34 cases); dielectric constant κ 3% low and 37% (76 cases); Tauc gap 13% low and 23% (31 cases, and 1 with no value). Over amorphous materials of all sorts, they were 1% high and 2% for 50 bond lengths, and 1% high and 13% for 53 coordination numbers. No formation energy or thermal conductivity was compared.", "properties": {"density": {"bar": "met", "least_change_taken_as_resolved": "12%"}, "Young's modulus": {"bar": "missed, with an error in a change of 21% (23% among films), against a bar of 11% and 64% for predicting no change", "least_change_taken_as_resolved": "26%"}, "refractive index": {"bar": "missed, with an error in a change of 4.1% among films, against a bar of 3.5% and 19% for predicting no change", "least_change_taken_as_resolved": "7%"}, "dielectric constant κ": {"bar": "missed, with an error in a change of 37% (45% among films), against a bar of 15% and 90% for predicting no change", "least_change_taken_as_resolved": "57%"}, "Tauc gap": {"bar": "missed, with an error in a change of 23%, against a bar of 9% and 39% for predicting no change", "least_change_taken_as_resolved": "26%"}, "mean bond length": {"bar": "missed, with an error in a change of 2.7% among films, against a bar of 2% and 22% for predicting no change", "least_change_taken_as_resolved": "4%"}, "mean coordination number": {"bar": "missed, with an error in a change of 13% (15% among films), against a bar of 10% and 69% for predicting no change", "least_change_taken_as_resolved": "17%"}}}, "atoms_in_the_cell": {"Al": 30, "B": 10, "O": 60}, "density_g_per_cm3": 2.721, "youngs_modulus_gpa": 109.222, "mean_coordination": 4.075, "mean_bond_length_angstrom": 1.724, "formation_energy_ev_per_atom": -3.011, "static_dielectric_constant": 6.033, "refractive_index": 1.604, "tauc_gap_ev": 5.85, "bulk_modulus_gpa": 74.115, "shear_modulus_gpa": 43.536, "electronic_dielectric_constant": 2.539, "hse06_gap_between_levels_at_gamma_ev": 5.677, "failures": [], "structure_from_the_learned_potential": {"cubic_cell_side_angstrom": 10.465, "positions_angstrom": {"Al": [[9.12, 9.619, 4.585], [6.219, 2.127, 0.25], [3.787, 0.245, 9.884], [4.126, 2.406, 5.644], [9.607, 6.883, 6.002], [8.875, 6.799, 2.823], [5.507, 1.238, 7.637], [3.515, 4.762, 4.02], [10.349, 9.368, 7.668], [4.019, 3.045, 8.877], [6.16, 9.614, 0.809], [3.558, 1.402, 3.192], [1.69, 8.333, 10.367], [10.338, 1.827, 7.235], [1.293, 3.233, 2.336], [1.599, 9.264, 2.953], [3.891, 5.503, 6.674], [1.563, 6.277, 2.156], [1.667, 7.304, 7.303], [5.695, 3.805, 2.842], [1.527, 2.932, 9.796], [7.149, 5.945, 5.334], [6.809, 0.878, 4.469], [9.551, 2.384, 4.334], [9.468, 9.144, 1.438], [9.722, 4.398, 1.416], [5.959, 8.597, 5.525], [1.402, 0.645, 5.402], [3.235, 5.841, 9.664], [5.917, 6.714, 2.775]], "B": [[8.217, 0.239, 8.07], [8.832, 6.518, 10.369], [7.935, 6.182, 8.186], [5.327, 7.633, 0.063], [5.871, 5.201, 7.83], [4.359, 9.826, 3.706], [7.349, 3.448, 4.518], [5.756, 9.325, 8.291], [8.538, 0.725, 0.888], [2.523, 7.424, 4.829]], "O": [[0.508, 6.209, 6.715], [2.178, 1.821, 2.3], [2.807, 4.17, 9.615], [3.925, 2.144, 7.361], [6.503, 4.508, 4.507], [3.002, 1.193, 4.939], [0.644, 10.079, 4.176], [7.762, 10.007, 1.235], [10.029, 3.26, 2.869], [9.828, 0.405, 1.06], [6.835, 0.034, 8.164], [2.022, 7.543, 3.474], [2.931, 1.765, 9.784], [9.657, 8.68, 6.118], [8.117, 6.357, 6.843], [5.577, 8.016, 1.453], [5.679, 2.341, 9.068], [9.051, 9.838, 8.7], [5.244, 0.415, 3.428], [6.961, 5.31, 8.6], [8.875, 5.199, 0.165], [5.23, 0.573, 0.529], [0.467, 2.747, 8.5], [3.02, 6.442, 7.963], [5.925, 8.653, 9.736], [10.33, 5.886, 2.285], [3.308, 6.331, 5.074], [8.98, 7.537, 0.812], [3.527, 4.087, 5.699], [0.83, 0.249, 7.048], [3.107, 9.245, 10.408], [5.709, 5.766, 6.578], [8.662, 1.277, 7.323], [4.614, 10.23, 8.346], [8.674, 6.902, 9.041], [7.241, 9.671, 5.024], [2.103, 8.215, 5.833], [2.081, 6.623, 0.418], [0.83, 8.753, 1.424], [5.836, 8.445, 7.249], [7.932, 1.834, 0.473], [4.466, 8.951, 4.674], [0.71, 3.645, 0.722], [5.799, 1.556, 5.854], [5.613, 3.373, 1.208], [4.702, 4.613, 8.186], [0.377, 2.132, 5.496], [4.293, 2.992, 3.699], [4.741, 5.419, 2.89], [9.173, 8.563, 3.13], [7.403, 5.992, 2.341], [6.26, 7.208, 4.471], [6.934, 2.523, 3.562], [8.802, 6.329, 4.561], [3.232, 9.974, 2.905], [8.452, 3.404, 5.246], [2.128, 4.731, 2.905], [8.698, 0.854, 4.182], [1.011, 8.332, 8.641], [4.744, 6.527, 10.19]]}}, "structure_relaxed_by_dft": {"cubic_cell_side_angstrom": 10.463, "positions_angstrom": {"Al": [[9.115, 9.618, 4.588], [6.207, 2.134, 0.249], [3.78, 0.247, 9.886], [4.121, 2.402, 5.639], [9.61, 6.879, 5.994], [8.873, 6.805, 2.81], [5.502, 1.238, 7.63], [3.51, 4.76, 4.022], [10.344, 9.365, 7.672], [4.017, 3.044, 8.872], [6.147, 9.617, 0.84], [3.564, 1.393, 3.184], [1.68, 8.336, 10.362], [10.341, 1.838, 7.235], [1.296, 3.228, 2.341], [1.594, 9.27, 2.944], [3.893, 5.5, 6.669], [1.564, 6.276, 2.161], [1.677, 7.303, 7.3], [5.686, 3.804, 2.838], [1.532, 2.941, 9.797], [7.154, 5.944, 5.325], [6.812, 0.873, 4.463], [9.559, 2.387, 4.336], [9.457, 9.153, 1.437], [9.723, 4.398, 1.418], [5.959, 8.587, 5.532], [1.407, 0.635, 5.406], [3.229, 5.85, 9.668], [5.917, 6.708, 2.773]], "B": [[8.217, 0.241, 8.078], [8.831, 6.522, 10.369], [7.945, 6.167, 8.181], [5.329, 7.629, 0.065], [5.877, 5.185, 7.821], [4.363, 9.812, 3.709], [7.347, 3.441, 4.513], [5.766, 9.329, 8.298], [8.534, 0.744, 0.898], [2.523, 7.429, 4.827]], "O": [[0.517, 6.211, 6.705], [2.181, 1.814, 2.297], [2.81, 4.176, 9.613], [3.919, 2.138, 7.356], [6.506, 4.509, 4.492], [3.004, 1.183, 4.934], [0.642, 10.075, 4.179], [7.754, 10.016, 1.259], [10.025, 3.258, 2.869], [9.827, 0.417, 1.056], [6.833, 0.035, 8.161], [2.021, 7.548, 3.467], [2.928, 1.767, 9.78], [9.647, 8.679, 6.121], [8.13, 6.332, 6.834], [5.573, 8.008, 1.467], [5.677, 2.336, 9.063], [9.051, 9.835, 8.712], [5.253, 0.404, 3.422], [6.967, 5.297, 8.598], [8.879, 5.2, 0.165], [5.222, 0.579, 0.53], [0.482, 2.762, 8.493], [3.025, 6.435, 7.96], [5.929, 8.663, 9.752], [10.329, 5.888, 2.281], [3.305, 6.329, 5.073], [8.966, 7.545, 0.815], [3.528, 4.084, 5.694], [0.822, 0.253, 7.05], [3.1, 9.246, 10.409], [5.714, 5.765, 6.568], [8.668, 1.282, 7.332], [4.613, 10.234, 8.351], [8.679, 6.9, 9.033], [7.237, 9.663, 5.019], [2.108, 8.223, 5.834], [2.077, 6.627, 0.426], [0.82, 8.763, 1.418], [5.84, 8.438, 7.257], [7.916, 1.848, 0.478], [4.461, 8.951, 4.693], [0.717, 3.648, 0.728], [5.801, 1.559, 5.849], [5.593, 3.38, 1.201], [4.705, 4.596, 8.169], [0.388, 2.132, 5.496], [4.291, 2.985, 3.699], [4.738, 5.418, 2.895], [9.169, 8.569, 3.13], [7.404, 5.988, 2.334], [6.265, 7.21, 4.462], [6.928, 2.515, 3.552], [8.803, 6.339, 4.55], [3.233, 9.965, 2.902], [8.452, 3.401, 5.245], [2.124, 4.728, 2.91], [8.699, 0.86, 4.201], [1.01, 8.326, 8.638], [4.742, 6.527, 10.178]]}}, "run_times": ["melt and quench on the learned potential PET-MAD-S 1.6 (with VASP's single points, to correct its pressure), 6 runs (100 atoms): 2,738 to 7,703 s each on 4 vCPUs (AMD EPYC, Intel Xeon).", "r²SCAN+rVV10 relaxation in VASP, 6 runs (100 atoms): 159 to 470 s each on 16 vCPUs (AMD EPYC, Intel Xeon).", "r²SCAN response to a field in VASP, 4 runs (100 atoms): 273 to 833 s each on 16 vCPUs (AMD EPYC, Intel Xeon).", "r²SCAN+rVV10 force constants in VASP, 4 runs (100 atoms): 369 to 530 s each on 16 vCPUs (AMD EPYC, Intel Xeon).", "r²SCAN+rVV10 elastic constants in VASP, 6 runs (100 atoms): 475 to 776 s each on 16 vCPUs (AMD EPYC, Intel Xeon).", "HSE06 levels in VASP, 4 runs (100 atoms): 90 to 142 s each on 16 vCPUs (AMD EPYC, Intel Xeon).", "r²SCAN optical spectrum in VASP, 4 runs (100 atoms): 263 to 770 s each on 16 vCPUs (AMD EPYC, Intel Xeon)."]}